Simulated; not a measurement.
{"series": "Al0.67Sc0.33N with 4 X on cation sites, in a cell of 48 formula units, as a film at +2% strain", "what_changes": "the element X", "about": "These values are gathered from the members' own records, and the series may have further members that aren't given here. A pair of members is compared in the methods that have both. The methods disagree on it if two put it in opposite orders, each by more than any stated margin, and it's otherwise too close to tell if one is within that margin. Signs are counted likewise. A percentage is null where the mean size is within the margin. Agreement between methods doesn't show that they're right.", "quantities": [{"quantity": "the wurtzite phase's gap, in eV", "methods_and_checks": ["DFT, from structures that the learned potential PET-MAD proposed. Each semilocal functional has its own relaxations, and any other method is a single point on those of r²SCAN+rVV10. A film is a bulk cell, strained from its own composition's stress-free wurtzite phase. The gap counts a defect's level. The nearest checks against measurements follow. The HSE06 gap, against AlScN, AlBN, AlYN and ZnMgO films: 12% off on 13 values (mark 10%); the changes are 39% off; 7 of 8 go the right way. This missed our marks."], "members": [{"member": "B", "r²SCAN+rVV10": 2.59, "r²SCAN": 2.62, "PBEsol": 2.12, "LDA": 2.06, "HSE06": 3.44}, {"member": "Y", "r²SCAN+rVV10": 3.1, "r²SCAN": 3.18, "PBEsol": 2.51, "LDA": 2.4, "HSE06": 3.92}, {"member": "La", "r²SCAN+rVV10": 2.86, "r²SCAN": 2.9, "PBEsol": 2.42, "LDA": 2.38, "HSE06": 3.69}, {"member": "Ga", "r²SCAN+rVV10": 3.19, "r²SCAN": 3.26, "PBEsol": 2.67, "LDA": 2.57, "HSE06": 4.05}], "agreement": {"margin": 0.03, "all methods": {"on_each_member's_sign": {"agree": 4, "disagree": 0}, "on_each_pair's_order": {"agree": 5, "disagree": 0, "too_close_to_tell": 1}}, "r²SCAN against r²SCAN+rVV10": {"on_each_member's_sign": {"agree": 4, "disagree": 0}, "on_each_pair's_order": {"agree": 6, "disagree": 0}, "mean_difference": 0.055, "mean_absolute_difference_as_percent_of_the_mean_size": 1.9, "mean_absolute_difference_in_changes_between_members_as_percent_of_their_mean_size": 8.8}, "PBEsol against r²SCAN+rVV10": {"on_each_member's_sign": {"agree": 4, "disagree": 0}, "on_each_pair's_order": {"agree": 6, "disagree": 0}, "mean_difference": -0.505, "mean_absolute_difference_as_percent_of_the_mean_size": 17.2, "mean_absolute_difference_in_changes_between_members_as_percent_of_their_mean_size": 24.5}, "LDA against r²SCAN+rVV10": {"on_each_member's_sign": {"agree": 4, "disagree": 0}, "on_each_pair's_order": {"agree": 5, "disagree": 0, "too_close_to_tell": 1}, "mean_difference": -0.583, "mean_absolute_difference_as_percent_of_the_mean_size": 19.8, "mean_absolute_difference_in_changes_between_members_as_percent_of_their_mean_size": 36.8}, "HSE06 against r²SCAN+rVV10": {"on_each_member's_sign": {"agree": 4, "disagree": 0}, "on_each_pair's_order": {"agree": 6, "disagree": 0}, "mean_difference": 0.84, "mean_absolute_difference_as_percent_of_the_mean_size": 28.6, "mean_absolute_difference_in_changes_between_members_as_percent_of_their_mean_size": 6.9}}}, {"quantity": "the barrier to uniform reversal by the layered hexagonal structure, in meV per formula unit", "methods_and_checks": ["DFT, from structures that the learned potential PET-MAD proposed. Each semilocal functional has its own relaxations, and any other method is a single point on those of r²SCAN+rVV10. A film is a bulk cell, strained from its own composition's stress-free wurtzite phase. A barrier is its top over the starting state, so it leaves out the larger climb from any lower structure on the way. Barriers have no measured values. The nearest checks against measurements follow, for r²SCAN+rVV10. The steepest slope of a uniform reversal's energy against its polarisation, in stress-free cells, against alloy films' coercive fields: 4.0 times as large on 9 values (mark 50%). This missed our marks. In clamped AlScN it's 6 times. Films switch by nuclei and moving walls. That slope's relative changes, against those of coercive fields: the changes are 39% off; 12 of 14 go the right way. This met our marks."], "members": [{"member": "B", "note": "No value, as the reversed state had 4 of its 24 columns turn back."}, {"member": "Y", "r²SCAN+rVV10": 117.7, "r²SCAN": 128.3, "PBEsol": 81.8, "LDA": 75.2, "HSE06": 115.9}, {"member": "La", "r²SCAN+rVV10": 194.4, "r²SCAN": 201.3, "PBEsol": 155.7, "LDA": 155.6, "HSE06": 192.0}, {"member": "Ga", "r²SCAN+rVV10": 129.5, "r²SCAN": 141.0, "PBEsol": 96.3, "LDA": 87.7, "HSE06": 130.9}], "agreement": {"margin": 2.0, "all methods": {"on_each_member's_sign": {"agree": 3, "disagree": 0}, "on_each_pair's_order": {"agree": 3, "disagree": 0}}, "r²SCAN against r²SCAN+rVV10": {"on_each_member's_sign": {"agree": 3, "disagree": 0}, "on_each_pair's_order": {"agree": 3, "disagree": 0}, "mean_difference": 9.67, "mean_absolute_difference_as_percent_of_the_mean_size": 6.6, "mean_absolute_difference_in_changes_between_members_as_percent_of_their_mean_size": 6.0}, "PBEsol against r²SCAN+rVV10": {"on_each_member's_sign": {"agree": 3, "disagree": 0}, "on_each_pair's_order": {"agree": 3, "disagree": 0}, "mean_difference": -35.9, "mean_absolute_difference_as_percent_of_the_mean_size": 24.4, "mean_absolute_difference_in_changes_between_members_as_percent_of_their_mean_size": 7.2}, "LDA against r²SCAN+rVV10": {"on_each_member's_sign": {"agree": 3, "disagree": 0}, "on_each_pair's_order": {"agree": 3, "disagree": 0}, "mean_difference": -41.0, "mean_absolute_difference_as_percent_of_the_mean_size": 27.9, "mean_absolute_difference_in_changes_between_members_as_percent_of_their_mean_size": 4.8}, "HSE06 against r²SCAN+rVV10": {"on_each_member's_sign": {"agree": 3, "disagree": 0}, "on_each_pair's_order": {"agree": 3, "disagree": 0}, "mean_difference": -0.933, "mean_absolute_difference_as_percent_of_the_mean_size": 1.3, "mean_absolute_difference_in_changes_between_members_as_percent_of_their_mean_size": 5.0}}}, {"quantity": "the barrier on the lowest free path found, in meV per formula unit", "methods_and_checks": ["DFT, from structures that the learned potential PET-MAD proposed. Each semilocal functional has its own relaxations, and any other method is a single point on those of r²SCAN+rVV10. A film is a bulk cell, strained from its own composition's stress-free wurtzite phase. A barrier is its top over the starting state, so it leaves out the larger climb from any lower structure on the way. On a free path the rows of atoms needn't reverse in step, so its barrier depends on the cell's size. The main method is r²SCAN+rVV10. The other methods have only the saddle that is highest in the main one. Barriers have no measured values. The nearest checks against measurements follow, for r²SCAN+rVV10. The steepest slope of a uniform reversal's energy against its polarisation, in stress-free cells, against alloy films' coercive fields: 4.0 times as large on 9 values (mark 50%). This missed our marks. In clamped AlScN it's 6 times. Films switch by nuclei and moving walls. That slope's relative changes, against those of coercive fields: the changes are 39% off; 12 of 14 go the right way. This met our marks."], "members": [{"member": "B", "note": "No value, for a reason that its own record gives."}, {"member": "Y", "r²SCAN+rVV10": 42.7, "r²SCAN": 43.1, "PBEsol": 36.4, "LDA": 35.7, "HSE06": 41.1}, {"member": "La", "r²SCAN+rVV10": 47.2, "r²SCAN": 45.8, "PBEsol": 43.4, "LDA": 44.8, "HSE06": 44.5}, {"member": "Ga", "r²SCAN+rVV10": 58.3, "r²SCAN": 57.7, "PBEsol": 53.5, "LDA": 53.0, "HSE06": 56.4}], "agreement": {"margin": 2.0, "all methods": {"on_each_member's_sign": {"agree": 3, "disagree": 0}, "on_each_pair's_order": {"agree": 3, "disagree": 0}}, "r²SCAN against r²SCAN+rVV10": {"on_each_member's_sign": {"agree": 3, "disagree": 0}, "on_each_pair's_order": {"agree": 3, "disagree": 0}, "mean_difference": -0.533, "mean_absolute_difference_as_percent_of_the_mean_size": 1.6, "mean_absolute_difference_in_changes_between_members_as_percent_of_their_mean_size": 11.5}, "PBEsol against r²SCAN+rVV10": {"on_each_member's_sign": {"agree": 3, "disagree": 0}, "on_each_pair's_order": {"agree": 3, "disagree": 0}, "mean_difference": -4.97, "mean_absolute_difference_as_percent_of_the_mean_size": 10.1, "mean_absolute_difference_in_changes_between_members_as_percent_of_their_mean_size": 16.0}, "LDA against r²SCAN+rVV10": {"on_each_member's_sign": {"agree": 3, "disagree": 0}, "on_each_pair's_order": {"agree": 3, "disagree": 0}, "mean_difference": -4.9, "mean_absolute_difference_as_percent_of_the_mean_size": 9.9, "mean_absolute_difference_in_changes_between_members_as_percent_of_their_mean_size": 29.5}, "HSE06 against r²SCAN+rVV10": {"on_each_member's_sign": {"agree": 3, "disagree": 0}, "on_each_pair's_order": {"agree": 3, "disagree": 0}, "mean_difference": -2.07, "mean_absolute_difference_as_percent_of_the_mean_size": 4.2, "mean_absolute_difference_in_changes_between_members_as_percent_of_their_mean_size": 7.1}}}, {"quantity": "the polarisation that reverses by the layered hexagonal structure, in μC/cm²", "methods_and_checks": ["DFT, from structures that the learned potential PET-MAD proposed. Each semilocal functional has its own relaxations, and any other method is a single point on those of r²SCAN+rVV10. A film is a bulk cell, strained from its own composition's stress-free wurtzite phase. The nearest checks against measurements follow, for r²SCAN+rVV10. The polarisation, against the remanent one of AlScN, AlBN, AlYN, AlGdN, GaScN and ZnMgO films: 7% off on 15 values (mark 10%); the changes are 37% off; 6 of 6 go the right way. This met our marks."], "members": [{"member": "B", "note": "No value, as the reversed state had 4 of its 24 columns turn back."}, {"member": "Y", "r²SCAN+rVV10": 86.0, "r²SCAN": 87.8, "PBEsol": 81.3, "LDA": 79.9}, {"member": "La", "r²SCAN+rVV10": 91.8, "r²SCAN": 92.6, "PBEsol": 88.9, "LDA": 89.0}, {"member": "Ga", "r²SCAN+rVV10": 96.7, "r²SCAN": 98.3, "PBEsol": 93.7, "LDA": 92.7}], "agreement": {"margin": 0.3, "all methods": {"on_each_member's_sign": {"agree": 3, "disagree": 0}, "on_each_pair's_order": {"agree": 3, "disagree": 0}}, "r²SCAN against r²SCAN+rVV10": {"on_each_member's_sign": {"agree": 3, "disagree": 0}, "on_each_pair's_order": {"agree": 3, "disagree": 0}, "mean_difference": 1.4, "mean_absolute_difference_as_percent_of_the_mean_size": 1.5, "mean_absolute_difference_in_changes_between_members_as_percent_of_their_mean_size": 9.3}, "PBEsol against r²SCAN+rVV10": {"on_each_member's_sign": {"agree": 3, "disagree": 0}, "on_each_pair's_order": {"agree": 3, "disagree": 0}, "mean_difference": -3.53, "mean_absolute_difference_as_percent_of_the_mean_size": 3.9, "mean_absolute_difference_in_changes_between_members_as_percent_of_their_mean_size": 16.8}, "LDA against r²SCAN+rVV10": {"on_each_member's_sign": {"agree": 3, "disagree": 0}, "on_each_pair's_order": {"agree": 3, "disagree": 0}, "mean_difference": -4.3, "mean_absolute_difference_as_percent_of_the_mean_size": 4.7, "mean_absolute_difference_in_changes_between_members_as_percent_of_their_mean_size": 30.8}}}]}